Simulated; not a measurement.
{"formula": "La5Cu2", "space_group": "C2/c", "property": "Bader charges", "method": {"name": "r²SCAN, with Bader's analysis of the density", "program": "our DFT code", "known_error": "In our tests on over 100 crystals, our DFT code's and VASP's mean charges of an element differed by 0.01 e in the median, and by about 0.3 e at most, in perchlorates, where our DFT code's match a calculation with all the electrons."}, "notes": ["Sites are numbered by element in the order of the structure's list, and are given only where an element's atoms differ by 0.05 e or more.", "A Bader charge is not an oxidation state: in a salt it's usually smaller, and in an alloy it also counts how the atoms share the space.", "Our own script averages the atoms' charges, and gives any maximum of the density on a bond between two like atoms of a non-metal or metalloid to those atoms.", "Electrons between the atoms, as in an electride, count as an atom's unless the density has a maximum there."], "structure": {"cell": {"a": 17.628, "b": 6.851, "c": 7.118, "beta": 95.84}, "sites": [["La", "4e", 0, 0.0512, 0.25], ["La", "8f", 0.0918, 0.3918, 0.9594], ["La", "8f", 0.22, 0.063, 0.3071], ["Cu", "8f", 0.11, 0.1971, 0.567]], "relaxed_in": "r²SCAN", "starting_structure": "a calculated one from the Alexandria database"}, "values": {"mean_charges_e": {"La": 0.67, "Cu": -1.69}, "charges_of_unlike_sites_e": {"La1": 0.82, "La2": 0.71, "La3": 0.56}, "mean_basin_volumes_Å3": {"La": 31.2, "Cu": 28.9}}, "ground_state": {"method": "r²SCAN", "program": "our DFT code", "energy_above_hull_meV_per_atom": 25, "magnetic_order": "none"}, "run_times": {"this_property": ["Our DFT code, r²SCAN single point with Bader charges (14 atoms, 216 k-points): 32 s on 16 vCPUs (AMD EPYC)."]}}